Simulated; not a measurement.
{"material": "amorphous Zr₀.₆Nb₀.₄O₂.₂ on 4H-SiC", "family": "amorphous insulators on GaN and silicon carbide", "design": {"channel": "4H-SiC", "host": "Zr", "guest": "Nb", "share": 0.4, "nitrogen": 0}, "what": "one periodic stack of amorphous Zr₀.₆Nb₀.₄O₂.₂ and 4H-SiC(0001), with two interfaces", "formula": "Nb12Zr18C120H24O78Si120", "method": "Quenched from the melt with the learned potential PET-MAD, and partly relaxed in r²SCAN with the channel's inner planes held. The barriers use this stack's line-up, HSE06 edges for the channel, and dielectric-dependent PBE0 edges for the vibrating glass. The channel is two mirrored halves, whose backs are capped with hydrogen and face each other across a gap.", "check_against_measurements": {"summary": "Barriers for holes were compared with 18 photoemission values from three groups, mostly of simple oxides on GaN. A change of insulator within one group's values was 0.63 eV off, against 1.03 eV for predicting no change, but among the metal oxides alone it was hardly better than predicting no change. Barriers for electrons failed the same check (1.6 eV off, no better than no change), and oxynitrides, the interface's own dipole and the other properties are unchecked.", "properties": {"barrier for holes": {"bar": "missed, with an error in a change of 0.63 eV, where 0.5 was allowed and predicting no change gives 1.03", "least_change_taken_as_resolved": "0.65 eV"}}, "failed": {"barrier for electrons": "an error in a change of 1.63 eV, against a bar of 0.50 and 1.60 for predicting no change"}}, "known_limit": "Against 12 measured cases on GaN and SiC, ten of this method's conduction edges were within about 0.8 eV, as often high as low. MgO's was about 3 eV too low, and that of an oxide of Al and Ti 1.5 eV too high. So a change in the barrier for electrons between insulators was no better than predicting none.", "caveats": ["By our own rule, a cell is partly crystallised if its cations' strongest Bragg peak is over half a perfect crystal's. Glassy ones have 0.15 to 0.4 of it, and some lie between.", "The hybrid's gaps of these glasses can miss those of real films by about 2 eV either way. Silica's is 9.9 eV against a measured 8.9 (Afanas'ev and Stesmans, 2000), and MgO's barriers on GaN are 2.3 eV for holes and 0.1 for electrons, against a measured 1.2 and 2.8 (Supardan and colleagues, 2019)."], "quench_ps": 13.8, "partly_crystallised": false, "strongest_bragg_peak_of_the_cations": 0.429, "barriers_ev": {"electrons": -0.411, "holes": 2.52}, "r2scan_gap_at_one_k_point_ev": 1.687, "largest_force_left_ev_angstrom": 0.099, "structure_from_learned_potential": {"lattice_angstrom": [[9.228, 5.328, 0.0], [-9.228, 5.328, 0.0], [0.0, 0.0, 43.637]], "sites_fractional": [["Si", 0.9972, 0.5051, 0.6276], ["Si", 0.1686, 0.8385, 0.627], ["Si", 0.9998, 0.0035, 0.6278], ["Si", 0.1631, 0.3389, 0.6292], ["Si", 0.3373, 0.6738, 0.6284], ["Si", 0.3342, 0.1741, 0.629], ["Si", 0.4997, 0.5046, 0.6291], ["Si", 0.6692, 0.8359, 0.6287], ["Si", 0.4971, 0.0056, 0.6276], ["Si", 0.6646, 0.3354, 0.6295], ["Si", 0.8322, 0.6695, 0.6288], ["Si", 0.8274, 0.165, 0.6278], ["C", 0.1685, 0.6701, 0.6138], ["C", 0.3321, 0.0059, 0.6132], ["C", 0.1663, 0.1724, 0.6146], ["C", 0.3329, 0.5042, 0.6146], ["C", 0.5028, 0.8391, 0.6141], ["C", 0.5009, 0.3388, 0.6142], ["C", 0.666, 0.6689, 0.6138], ["C", 0.8327, 0.0014, 0.6133], ["C", 0.664, 0.1702, 0.6135], ["C", 0.8302, 0.5024, 0.614], ["C", 0.9998, 0.8352, 0.6139], ["C", 0.9959, 0.3354, 0.6141], ["Si", 0.1672, 0.667, 0.5704], ["Si", 0.3332, 0.0014, 0.5703], ["Si", 0.1667, 0.1679, 0.5709], ["Si", 0.3333, 0.5006, 0.5709], ["Si", 0.5007, 0.8343, 0.5706], ["Si", 0.5005, 0.3345, 0.5709], ["Si", 0.6665, 0.6667, 0.5707], ["Si", 0.8329, 1.0, 0.5704], ["Si", 0.6661, 0.1675, 0.5705], ["Si", 0.8322, 0.5001, 0.5707], ["Si", 0.9998, 0.8334, 0.5705], ["Si", 0.9991, 0.3334, 0.5707], ["C", 0.1667, 0.5, 0.556], ["C", 0.3333, 0.8333, 0.556], ["C", 0.1667, 1.0, 0.556], ["C", 0.3333, 0.3333, 0.556], ["C", 0.5, 0.6667, 0.556], ["C", 0.5, 0.1667, 0.556], ["C", 0.6667, 0.5, 0.556], ["C", 0.8333, 0.8333, 0.556], ["C", 0.6667, 1.0, 0.556], ["C", 0.8333, 0.3333, 0.556], ["C", 0.0, 0.6667, 0.556], ["C", 0.0, 0.1667, 0.556], ["Si", 0.1667, 0.5, 0.5126], ["Si", 0.3333, 0.8333, 0.5126], ["Si", 0.1667, 1.0, 0.5126], ["Si", 0.3333, 0.3333, 0.5126], ["Si", 0.5, 0.6667, 0.5126], ["Si", 0.5, 0.1667, 0.5126], ["Si", 0.6667, 0.5, 0.5126], ["Si", 0.8333, 0.8333, 0.5126], ["Si", 0.6667, 1.0, 0.5126], ["Si", 0.8333, 0.3333, 0.5126], ["Si", 0.0, 0.6667, 0.5126], ["Si", 0.0, 0.1667, 0.5126], ["C", 0.1667, 0.6667, 0.4982], ["C", 0.3333, 0.0, 0.4982], ["C", 0.1667, 0.1667, 0.4982], ["C", 0.3333, 0.5, 0.4982], ["C", 0.5, 0.8333, 0.4982], ["C", 0.5, 0.3333, 0.4982], ["C", 0.6667, 0.6667, 0.4982], ["C", 0.8333, 0.0, 0.4982], ["C", 0.6667, 0.1667, 0.4982], ["C", 0.8333, 0.5, 0.4982], ["C", 0.0, 0.8333, 0.4982], ["C", 0.0, 0.3333, 0.4982], ["Si", 0.1667, 0.6667, 0.4549], ["Si", 0.3333, 0.0, 0.4549], ["Si", 0.1667, 0.1667, 0.4549], ["Si", 0.3333, 0.5, 0.4549], ["Si", 0.5, 0.8333, 0.4549], ["Si", 0.5, 0.3333, 0.4549], ["Si", 0.6667, 0.6667, 0.4549], ["Si", 0.8333, 0.0, 0.4549], ["Si", 0.6667, 0.1667, 0.4549], ["Si", 0.8333, 0.5, 0.4549], ["Si", 0.0, 0.8333, 0.4549], ["Si", 0.0, 0.3333, 0.4549], ["C", 1.0, 0.5, 0.4406], ["C", 0.1667, 0.8333, 0.4406], ["C", 0.0, 0.0, 0.4406], ["C", 0.1667, 0.3333, 0.4406], ["C", 0.3333, 0.6667, 0.4406], ["C", 0.3333, 0.1667, 0.4406], ["C", 0.5, 0.5, 0.4406], ["C", 0.6667, 0.8333, 0.4406], ["C", 0.5, 1.0, 0.4406], ["C", 0.6667, 0.3333, 0.4406], ["C", 0.8333, 0.6667, 0.4406], ["C", 0.8333, 0.1667, 0.4406], ["Si", 1.0, 0.5, 0.3972], ["Si", 0.1667, 0.8333, 0.3972], ["Si", 0.0, 0.0, 0.3972], ["Si", 0.1667, 0.3333, 0.3972], ["Si", 0.3333, 0.6667, 0.3972], ["Si", 0.3333, 0.1667, 0.3972], ["Si", 0.5, 0.5, 0.3972], ["Si", 0.6667, 0.8333, 0.3972], ["Si", 0.5, 1.0, 0.3972], ["Si", 0.6667, 0.3333, 0.3972], ["Si", 0.8333, 0.6667, 0.3972], ["Si", 0.8333, 0.1667, 0.3972], ["C", 0.1667, 0.6667, 0.3828], ["C", 0.3333, 0.0, 0.3828], ["C", 0.1667, 0.1667, 0.3828], ["C", 0.3333, 0.5, 0.3828], ["C", 0.5, 0.8333, 0.3828], ["C", 0.5, 0.3333, 0.3828], ["C", 0.6667, 0.6667, 0.3828], ["C", 0.8333, 0.0, 0.3828], ["C", 0.6667, 0.1667, 0.3828], ["C", 0.8333, 0.5, 0.3828], ["C", 0.0, 0.8333, 0.3828], ["C", 0.0, 0.3333, 0.3828], ["H", 0.1667, 0.6667, 0.3582], ["H", 0.3333, 0.0, 0.3582], ["H", 0.1667, 0.1667, 0.3582], ["H", 0.3333, 0.5, 0.3582], ["H", 0.5, 0.8333, 0.3582], ["H", 0.5, 0.3333, 0.3582], ["H", 0.6667, 0.6667, 0.3582], ["H", 0.8333, 0.0, 0.3582], ["H", 0.6667, 0.1667, 0.3582], ["H", 0.8333, 0.5, 0.3582], ["H", 0.0, 0.8333, 0.3582], ["H", 0.0, 0.3333, 0.3582], ["Si", 0.0049, 0.5008, 0.9994], ["Si", 0.1635, 0.8318, 0.9986], ["Si", 0.0011, 0.0011, 0.9981], ["Si", 0.1664, 0.3347, 0.997], ["Si", 0.3344, 0.6671, 0.9986], ["Si", 0.3324, 0.1649, 0.0004], ["Si", 0.4978, 0.4974, 0.9995], ["Si", 0.6649, 0.8331, 0.9992], ["Si", 0.497, 0.9993, 0.0007], ["Si", 0.6699, 0.3319, 0.0015], ["Si", 0.8307, 0.6643, 0.0001], ["Si", 0.8314, 0.1632, 0.9992], ["C", 0.1686, 0.6683, 0.0138], ["C", 0.3292, 0.9977, 0.0143], ["C", 0.1667, 0.1688, 0.0131], ["C", 0.3316, 0.4988, 0.0132], ["C", 0.4985, 0.8322, 0.0144], ["C", 0.5002, 0.3318, 0.0145], ["C", 0.6641, 0.665, 0.0136], ["C", 0.8342, 0.9987, 0.0138], ["C", 0.667, 0.1644, 0.0149], ["C", 0.8368, 0.5003, 0.0145], ["C", 0.9984, 0.8335, 0.0136], ["C", 0.9998, 0.3317, 0.013], ["Si", 0.1673, 0.6673, 0.0572], ["Si", 0.3322, 0.9992, 0.0576], ["Si", 0.1664, 0.1674, 0.057], ["Si", 0.3326, 0.4995, 0.057], ["Si", 0.4995, 0.8328, 0.0574], ["Si", 0.4998, 0.3331, 0.0577], ["Si", 0.6661, 0.6665, 0.0573], ["Si", 0.8337, 0.9997, 0.0572], ["Si", 0.6671, 0.1661, 0.0578], ["Si", 0.8344, 0.5002, 0.0577], ["Si", 0.9998, 0.8337, 0.0571], ["Si", 0.0001, 0.333, 0.057], ["C", 0.1667, 0.5, 0.072], ["C", 0.3333, 0.8333, 0.072], ["C", 0.1667, 1.0, 0.072], ["C", 0.3333, 0.3333, 0.072], ["C", 0.5, 0.6667, 0.072], ["C", 0.5, 0.1667, 0.072], ["C", 0.6667, 0.5, 0.072], ["C", 0.8333, 0.8333, 0.072], ["C", 0.6667, 1.0, 0.072], ["C", 0.8333, 0.3333, 0.072], ["C", 0.0, 0.6667, 0.072], ["C", 0.0, 0.1667, 0.072], ["Si", 0.1667, 0.5, 0.1154], ["Si", 0.3333, 0.8333, 0.1154], ["Si", 0.1667, 1.0, 0.1154], ["Si", 0.3333, 0.3333, 0.1154], ["Si", 0.5, 0.6667, 0.1154], ["Si", 0.5, 0.1667, 0.1154], ["Si", 0.6667, 0.5, 0.1154], ["Si", 0.8333, 0.8333, 0.1154], ["Si", 0.6667, 1.0, 0.1154], ["Si", 0.8333, 0.3333, 0.1154], ["Si", 0.0, 0.6667, 0.1154], ["Si", 0.0, 0.1667, 0.1154], ["C", 0.1667, 0.6667, 0.1299], ["C", 0.3333, 0.0, 0.1299], ["C", 0.1667, 0.1667, 0.1299], ["C", 0.3333, 0.5, 0.1299], ["C", 0.5, 0.8333, 0.1299], ["C", 0.5, 0.3333, 0.1299], ["C", 0.6667, 0.6667, 0.1299], ["C", 0.8333, 0.0, 0.1299], ["C", 0.6667, 0.1667, 0.1299], ["C", 0.8333, 0.5, 0.1299], ["C", 0.0, 0.8333, 0.1299], ["C", 0.0, 0.3333, 0.1299], ["Si", 0.1667, 0.6667, 0.1731], ["Si", 0.3333, 0.0, 0.1731], ["Si", 0.1667, 0.1667, 0.1731], ["Si", 0.3333, 0.5, 0.1731], ["Si", 0.5, 0.8333, 0.1731], ["Si", 0.5, 0.3333, 0.1731], ["Si", 0.6667, 0.6667, 0.1731], ["Si", 0.8333, 0.0, 0.1731], ["Si", 0.6667, 0.1667, 0.1731], ["Si", 0.8333, 0.5, 0.1731], ["Si", 0.0, 0.8333, 0.1731], ["Si", 0.0, 0.3333, 0.1731], ["C", 1.0, 0.5, 0.1874], ["C", 0.1667, 0.8333, 0.1874], ["C", 0.0, 0.0, 0.1874], ["C", 0.1667, 0.3333, 0.1874], ["C", 0.3333, 0.6667, 0.1874], ["C", 0.3333, 0.1667, 0.1874], ["C", 0.5, 0.5, 0.1874], ["C", 0.6667, 0.8333, 0.1874], ["C", 0.5, 1.0, 0.1874], ["C", 0.6667, 0.3333, 0.1874], ["C", 0.8333, 0.6667, 0.1874], ["C", 0.8333, 0.1667, 0.1874], ["Si", 1.0, 0.5, 0.2308], ["Si", 0.1667, 0.8333, 0.2308], ["Si", 0.0, 0.0, 0.2308], ["Si", 0.1667, 0.3333, 0.2308], ["Si", 0.3333, 0.6667, 0.2308], ["Si", 0.3333, 0.1667, 0.2308], ["Si", 0.5, 0.5, 0.2308], ["Si", 0.6667, 0.8333, 0.2308], ["Si", 0.5, 1.0, 0.2308], ["Si", 0.6667, 0.3333, 0.2308], ["Si", 0.8333, 0.6667, 0.2308], ["Si", 0.8333, 0.1667, 0.2308], ["C", 0.1667, 0.6667, 0.2453], ["C", 0.3333, 0.0, 0.2453], ["C", 0.1667, 0.1667, 0.2453], ["C", 0.3333, 0.5, 0.2453], ["C", 0.5, 0.8333, 0.2453], ["C", 0.5, 0.3333, 0.2453], ["C", 0.6667, 0.6667, 0.2453], ["C", 0.8333, 0.0, 0.2453], ["C", 0.6667, 0.1667, 0.2453], ["C", 0.8333, 0.5, 0.2453], ["C", 0.0, 0.8333, 0.2453], ["C", 0.0, 0.3333, 0.2453], ["H", 0.1667, 0.6667, 0.2698], ["H", 0.3333, 0.0, 0.2698], ["H", 0.1667, 0.1667, 0.2698], ["H", 0.3333, 0.5, 0.2698], ["H", 0.5, 0.8333, 0.2698], ["H", 0.5, 0.3333, 0.2698], ["H", 0.6667, 0.6667, 0.2698], ["H", 0.8333, 0.0, 0.2698], ["H", 0.6667, 0.1667, 0.2698], ["H", 0.8333, 0.5, 0.2698], ["H", 0.0, 0.8333, 0.2698], ["H", 0.0, 0.3333, 0.2698], ["O", 0.0919, 0.4751, 0.8311], ["O", 0.0517, 0.3474, 0.9019], ["O", 0.489, 0.4787, 0.9619], ["O", 0.7637, 0.9281, 0.841], ["O", 0.2465, 0.9175, 0.7305], ["O", 0.9227, 0.7537, 0.7803], ["O", 0.3302, 0.6548, 0.9609], ["Zr", 0.2668, 0.4542, 0.8412], ["Nb", 0.3775, 0.952, 0.813], ["O", 0.6617, 0.3322, 0.6677], ["Zr", 0.6322, 0.9807, 0.9353], ["O", 0.4327, 0.4077, 0.8397], ["Zr", 0.0755, 0.4301, 0.6989], ["O", 0.709, 0.0366, 0.7913], ["O", 0.1308, 0.6179, 0.9006], ["O", 0.5236, 0.995, 0.8462], ["O", 0.6582, 0.4727, 0.7169], ["O", 0.8589, 0.3396, 0.708], ["O", 0.5024, 0.1724, 0.7236], ["O", 0.8317, 0.672, 0.6665], ["O", 0.6023, 0.1439, 0.909], ["Nb", 0.6155, 0.9114, 0.7567], ["O", 0.5623, 0.4677, 0.7772], ["Zr", 0.6061, 0.3834, 0.8144], ["O", 0.7965, 0.0392, 0.9047], ["O", 0.0173, 0.8811, 0.8388], ["O", 0.9858, 0.0183, 0.7296], ["O", 0.8143, 0.4298, 0.8031], ["Zr", 0.6677, 0.141, 0.6973], ["O", 0.961, 0.7447, 0.7174], ["Zr", 0.8746, 0.8649, 0.6982], ["O", 0.1146, 0.2221, 0.8397], ["O", 0.3067, 0.4859, 0.7943], ["O", 0.826, 0.149, 0.9614], ["O", 0.635, 0.7557, 0.7846], ["O", 0.154, 0.3567, 0.6663], ["O", 0.2498, 0.7913, 0.8337], ["Zr", 0.9796, 0.1518, 0.9271], ["O", 0.6748, 0.8225, 0.6665], ["Nb", 0.463, 0.5657, 0.768], ["Nb", 0.5761, 0.8478, 0.865], ["O", 0.347, 0.1948, 0.6659], ["O", 0.8024, 0.1446, 0.6646], ["O", 0.2882, 0.2124, 0.7317], ["O", 0.5865, 0.2778, 0.8536], ["O", 0.8426, 0.2572, 0.8537], ["O", 0.8302, 0.6532, 0.9627], ["O", 0.504, 0.9036, 0.7116], ["O", 0.2399, 0.1875, 0.7859], ["O", 0.4965, 0.5117, 0.6672], ["O", 0.4866, 0.0097, 0.6651], ["Zr", 0.0807, 0.1817, 0.7564], ["O", 0.1457, 0.6611, 0.7817], ["O", 0.3841, 0.2036, 0.905], ["O", 0.2138, 0.9442, 0.7854], ["Zr", 0.8628, 0.1326, 0.8215], ["O", 0.1894, 0.6553, 0.7112], ["Nb", 0.4742, 0.1221, 0.8803], ["Zr", 0.1909, 0.0074, 0.9274], ["O", 0.4465, 0.9159, 0.7767], ["O", 0.4961, 0.0032, 0.9638], ["O", 0.4417, 0.71, 0.7456], ["O", 0.4299, 0.4968, 0.7242], ["O", 0.0259, 0.5144, 0.9617], ["O", 0.6154, 0.4732, 0.9028], ["O", 0.4509, 0.6815, 0.8442], ["Zr", 0.4619, 0.3374, 0.6997], ["O", 0.0173, 0.8048, 0.9072], ["O", 0.9756, 0.283, 0.7847], ["O", 0.6964, 0.6017, 0.836], ["O", 0.128, 0.3583, 0.7343], ["O", 0.3527, 0.5019, 0.8897], ["Zr", 0.5219, 0.3365, 0.9394], ["O", 0.6581, 0.7393, 0.8852], ["O", 0.9912, 0.9951, 0.6647], ["O", 0.1478, 0.8283, 0.9606], ["Nb", 0.3079, 0.8405, 0.6963], ["O", 0.9939, 0.5191, 0.6648], ["Zr", 0.5081, 0.6888, 0.6988], ["O", 0.0185, 0.0175, 0.9603], ["Nb", 0.0615, 0.7498, 0.7561], ["O", 0.3567, 0.6934, 0.6665], ["O", 0.9449, 0.539, 0.7481], ["Nb", 0.9963, 0.4704, 0.7915], ["O", 0.3102, 0.0728, 0.8394], ["Nb", 0.5545, 0.5484, 0.8736], ["Zr", 0.9652, 0.6345, 0.9353], ["O", 0.2875, 0.9409, 0.8927], ["O", 0.9641, 0.0254, 0.797], ["Nb", 0.3545, 0.1095, 0.7552], ["O", 0.9481, 0.585, 0.857], ["O", 0.6915, 0.8044, 0.7243], ["O", 0.6706, 0.3305, 0.9642], ["O", 0.3356, 0.1628, 0.9622], ["Nb", 0.9428, 0.4271, 0.8781], ["Zr", 0.108, 0.783, 0.8678], ["Zr", 0.8129, 0.7935, 0.8134], ["O", 0.4909, 0.8445, 0.9016], ["Nb", 0.1486, 0.0792, 0.8226], ["O", 0.8425, 0.442, 0.91], ["Zr", 0.2255, 0.5211, 0.9264], ["Zr", 0.8423, 0.5258, 0.7011], ["O", 0.1589, 0.3407, 0.9583], ["O", 0.1883, 0.8437, 0.6646], ["O", 0.1016, 0.0957, 0.9039], ["O", 0.6589, 0.843, 0.9622], ["O", 0.4858, 0.1787, 0.7903], ["O", 0.7398, 0.075, 0.7335]]}, "structure_after_r2scan": {"lattice_angstrom": [[9.228, 5.328, 0.0], [-9.228, 5.328, 0.0], [0.0, 0.0, 43.637]], "sites_fractional": [["Si", 0.9992, 0.5034, 0.6277], ["Si", 0.1699, 0.8369, 0.6271], ["Si", 0.0011, 0.0021, 0.628], ["Si", 0.1645, 0.3372, 0.6289], ["Si", 0.3385, 0.6719, 0.6281], ["Si", 0.3352, 0.1723, 0.629], ["Si", 0.501, 0.5028, 0.6288], ["Si", 0.6704, 0.8342, 0.6285], ["Si", 0.4984, 0.0034, 0.6276], ["Si", 0.6659, 0.3336, 0.6294], ["Si", 0.834, 0.6681, 0.6288], ["Si", 0.8297, 0.1638, 0.6275], ["C", 0.1695, 0.6687, 0.614], ["C", 0.3333, 0.0044, 0.6134], ["C", 0.1673, 0.1707, 0.6147], ["C", 0.3342, 0.5027, 0.6146], ["C", 0.5037, 0.8375, 0.6141], ["C", 0.5019, 0.3372, 0.6143], ["C", 0.6676, 0.6674, 0.614], ["C", 0.8342, 0.0003, 0.6134], ["C", 0.6653, 0.1685, 0.6137], ["C", 0.8319, 0.5011, 0.6143], ["C", 0.0013, 0.8342, 0.6141], ["C", 0.9974, 0.3343, 0.6141], ["Si", 0.1674, 0.6668, 0.5704], ["Si", 0.3333, 0.0011, 0.5703], ["Si", 0.1668, 0.1675, 0.5709], ["Si", 0.3335, 0.5004, 0.5707], ["Si", 0.501, 0.8341, 0.5705], ["Si", 0.5006, 0.3342, 0.5708], ["Si", 0.6668, 0.6664, 0.5706], ["Si", 0.8332, 0.9997, 0.5703], ["Si", 0.6662, 0.1671, 0.5704], ["Si", 0.8324, 0.4998, 0.5707], ["Si", 0.0001, 0.8332, 0.5706], ["Si", 0.9993, 0.3332, 0.5706], ["C", 0.1667, 0.5, 0.556], ["C", 0.3333, 0.8333, 0.556], ["C", 0.1667, 1.0, 0.556], ["C", 0.3333, 0.3333, 0.556], ["C", 0.5, 0.6667, 0.556], ["C", 0.5, 0.1667, 0.556], ["C", 0.6667, 0.5, 0.556], ["C", 0.8333, 0.8333, 0.556], ["C", 0.6667, 1.0, 0.556], ["C", 0.8333, 0.3333, 0.556], ["C", 0.0, 0.6667, 0.556], ["C", 0.0, 0.1667, 0.556], ["Si", 0.1667, 0.5, 0.5126], ["Si", 0.3333, 0.8333, 0.5126], ["Si", 0.1667, 1.0, 0.5126], ["Si", 0.3333, 0.3333, 0.5126], ["Si", 0.5, 0.6667, 0.5126], ["Si", 0.5, 0.1667, 0.5126], ["Si", 0.6667, 0.5, 0.5126], ["Si", 0.8333, 0.8333, 0.5126], ["Si", 0.6667, 1.0, 0.5126], ["Si", 0.8333, 0.3333, 0.5126], ["Si", 0.0, 0.6667, 0.5126], ["Si", 0.0, 0.1667, 0.5126], ["C", 0.1667, 0.6667, 0.4982], ["C", 0.3333, 0.0, 0.4982], ["C", 0.1667, 0.1667, 0.4982], ["C", 0.3333, 0.5, 0.4982], ["C", 0.5, 0.8333, 0.4982], ["C", 0.5, 0.3333, 0.4982], ["C", 0.6667, 0.6667, 0.4982], ["C", 0.8333, 0.0, 0.4982], ["C", 0.6667, 0.1667, 0.4982], ["C", 0.8333, 0.5, 0.4982], ["C", 0.0, 0.8333, 0.4982], ["C", 0.0, 0.3333, 0.4982], ["Si", 0.1667, 0.6667, 0.4549], ["Si", 0.3333, 0.0, 0.4549], ["Si", 0.1667, 0.1667, 0.4549], ["Si", 0.3333, 0.5, 0.4549], ["Si", 0.5, 0.8333, 0.4549], ["Si", 0.5, 0.3333, 0.4549], ["Si", 0.6667, 0.6667, 0.4549], ["Si", 0.8333, 0.0, 0.4549], ["Si", 0.6667, 0.1667, 0.4549], ["Si", 0.8333, 0.5, 0.4549], ["Si", 0.0, 0.8333, 0.4549], ["Si", 0.0, 0.3333, 0.4549], ["C", 1.0, 0.5, 0.4406], ["C", 0.1667, 0.8333, 0.4406], ["C", 0.0, 0.0, 0.4406], ["C", 0.1667, 0.3333, 0.4406], ["C", 0.3333, 0.6667, 0.4406], ["C", 0.3333, 0.1667, 0.4406], ["C", 0.5, 0.5, 0.4406], ["C", 0.6667, 0.8333, 0.4406], ["C", 0.5, 1.0, 0.4406], ["C", 0.6667, 0.3333, 0.4406], ["C", 0.8333, 0.6667, 0.4406], ["C", 0.8333, 0.1667, 0.4406], ["Si", 1.0, 0.5, 0.3972], ["Si", 0.1667, 0.8333, 0.3972], ["Si", 0.0, 0.0, 0.3972], ["Si", 0.1667, 0.3333, 0.3972], ["Si", 0.3333, 0.6667, 0.3972], ["Si", 0.3333, 0.1667, 0.3972], ["Si", 0.5, 0.5, 0.3972], ["Si", 0.6667, 0.8333, 0.3972], ["Si", 0.5, 1.0, 0.3972], ["Si", 0.6667, 0.3333, 0.3972], ["Si", 0.8333, 0.6667, 0.3972], ["Si", 0.8333, 0.1667, 0.3972], ["C", 0.1667, 0.6667, 0.3828], ["C", 0.3333, 0.0, 0.3828], ["C", 0.1667, 0.1667, 0.3828], ["C", 0.3333, 0.5, 0.3828], ["C", 0.5, 0.8333, 0.3828], ["C", 0.5, 0.3333, 0.3828], ["C", 0.6667, 0.6667, 0.3828], ["C", 0.8333, 0.0, 0.3828], ["C", 0.6667, 0.1667, 0.3828], ["C", 0.8333, 0.5, 0.3828], ["C", 0.0, 0.8333, 0.3828], ["C", 0.0, 0.3333, 0.3828], ["H", 0.1667, 0.6667, 0.3582], ["H", 0.3333, 0.0, 0.3582], ["H", 0.1667, 0.1667, 0.3582], ["H", 0.3333, 0.5, 0.3582], ["H", 0.5, 0.8333, 0.3582], ["H", 0.5, 0.3333, 0.3582], ["H", 0.6667, 0.6667, 0.3582], ["H", 0.8333, 0.0, 0.3582], ["H", 0.6667, 0.1667, 0.3582], ["H", 0.8333, 0.5, 0.3582], ["H", 0.0, 0.8333, 0.3582], ["H", 0.0, 0.3333, 0.3582], ["Si", 0.0031, 0.4988, 0.9999], ["Si", 0.1627, 0.8296, 0.999], ["Si", 0.0004, 0.999, 0.9986], ["Si", 0.1654, 0.3324, 0.9976], ["Si", 0.3329, 0.6645, 0.999], ["Si", 0.3311, 0.1624, 0.0007], ["Si", 0.4966, 0.4957, 0.9998], ["Si", 0.6644, 0.8308, 0.9999], ["Si", 0.4964, 0.9973, 0.001], ["Si", 0.6689, 0.3306, 0.0016], ["Si", 0.8307, 0.6627, 0.0002], ["Si", 0.8308, 0.1613, 0.9995], ["C", 0.1676, 0.6664, 0.0139], ["C", 0.3289, 0.9958, 0.0144], ["C", 0.1661, 0.1669, 0.0133], ["C", 0.3309, 0.4972, 0.0135], ["C", 0.4977, 0.8303, 0.0144], ["C", 0.4992, 0.3302, 0.0145], ["C", 0.6639, 0.6632, 0.0136], ["C", 0.8336, 0.997, 0.0139], ["C", 0.6663, 0.1632, 0.0148], ["C", 0.8355, 0.4984, 0.0146], ["C", 0.9978, 0.8317, 0.0137], ["C", 0.9987, 0.3298, 0.0131], ["Si", 0.1672, 0.6671, 0.0573], ["Si", 0.332, 0.9987, 0.0577], ["Si", 0.1664, 0.1671, 0.0571], ["Si", 0.3325, 0.4992, 0.0572], ["Si", 0.4991, 0.8323, 0.0575], ["Si", 0.4995, 0.3327, 0.0578], ["Si", 0.666, 0.6661, 0.0573], ["Si", 0.8336, 0.9994, 0.0573], ["Si", 0.667, 0.1659, 0.0578], ["Si", 0.8341, 0.4998, 0.0577], ["Si", 0.9996, 0.8333, 0.0572], ["Si", 0.9998, 0.3325, 0.0571], ["C", 0.1667, 0.5, 0.072], ["C", 0.3333, 0.8333, 0.072], ["C", 0.1667, 1.0, 0.072], ["C", 0.3333, 0.3333, 0.072], ["C", 0.5, 0.6667, 0.072], ["C", 0.5, 0.1667, 0.072], ["C", 0.6667, 0.5, 0.072], ["C", 0.8333, 0.8333, 0.072], ["C", 0.6667, 1.0, 0.072], ["C", 0.8333, 0.3333, 0.072], ["C", 0.0, 0.6667, 0.072], ["C", 0.0, 0.1667, 0.072], ["Si", 0.1667, 0.5, 0.1154], ["Si", 0.3333, 0.8333, 0.1154], ["Si", 0.1667, 1.0, 0.1154], ["Si", 0.3333, 0.3333, 0.1154], ["Si", 0.5, 0.6667, 0.1154], ["Si", 0.5, 0.1667, 0.1154], ["Si", 0.6667, 0.5, 0.1154], ["Si", 0.8333, 0.8333, 0.1154], ["Si", 0.6667, 1.0, 0.1154], ["Si", 0.8333, 0.3333, 0.1154], ["Si", 0.0, 0.6667, 0.1154], ["Si", 0.0, 0.1667, 0.1154], ["C", 0.1667, 0.6667, 0.1299], ["C", 0.3333, 0.0, 0.1299], ["C", 0.1667, 0.1667, 0.1299], ["C", 0.3333, 0.5, 0.1299], ["C", 0.5, 0.8333, 0.1299], ["C", 0.5, 0.3333, 0.1299], ["C", 0.6667, 0.6667, 0.1299], ["C", 0.8333, 0.0, 0.1299], ["C", 0.6667, 0.1667, 0.1299], ["C", 0.8333, 0.5, 0.1299], ["C", 0.0, 0.8333, 0.1299], ["C", 0.0, 0.3333, 0.1299], ["Si", 0.1667, 0.6667, 0.1731], ["Si", 0.3333, 0.0, 0.1731], ["Si", 0.1667, 0.1667, 0.1731], ["Si", 0.3333, 0.5, 0.1731], ["Si", 0.5, 0.8333, 0.1731], ["Si", 0.5, 0.3333, 0.1731], ["Si", 0.6667, 0.6667, 0.1731], ["Si", 0.8333, 0.0, 0.1731], ["Si", 0.6667, 0.1667, 0.1731], ["Si", 0.8333, 0.5, 0.1731], ["Si", 0.0, 0.8333, 0.1731], ["Si", 0.0, 0.3333, 0.1731], ["C", 1.0, 0.5, 0.1874], ["C", 0.1667, 0.8333, 0.1874], ["C", 0.0, 0.0, 0.1874], ["C", 0.1667, 0.3333, 0.1874], ["C", 0.3333, 0.6667, 0.1874], ["C", 0.3333, 0.1667, 0.1874], ["C", 0.5, 0.5, 0.1874], ["C", 0.6667, 0.8333, 0.1874], ["C", 0.5, 1.0, 0.1874], ["C", 0.6667, 0.3333, 0.1874], ["C", 0.8333, 0.6667, 0.1874], ["C", 0.8333, 0.1667, 0.1874], ["Si", 1.0, 0.5, 0.2308], ["Si", 0.1667, 0.8333, 0.2308], ["Si", 0.0, 0.0, 0.2308], ["Si", 0.1667, 0.3333, 0.2308], ["Si", 0.3333, 0.6667, 0.2308], ["Si", 0.3333, 0.1667, 0.2308], ["Si", 0.5, 0.5, 0.2308], ["Si", 0.6667, 0.8333, 0.2308], ["Si", 0.5, 1.0, 0.2308], ["Si", 0.6667, 0.3333, 0.2308], ["Si", 0.8333, 0.6667, 0.2308], ["Si", 0.8333, 0.1667, 0.2308], ["C", 0.1667, 0.6667, 0.2453], ["C", 0.3333, 0.0, 0.2453], ["C", 0.1667, 0.1667, 0.2453], ["C", 0.3333, 0.5, 0.2453], ["C", 0.5, 0.8333, 0.2453], ["C", 0.5, 0.3333, 0.2453], ["C", 0.6667, 0.6667, 0.2453], ["C", 0.8333, 0.0, 0.2453], ["C", 0.6667, 0.1667, 0.2453], ["C", 0.8333, 0.5, 0.2453], ["C", 0.0, 0.8333, 0.2453], ["C", 0.0, 0.3333, 0.2453], ["H", 0.1667, 0.6667, 0.2698], ["H", 0.3333, 0.0, 0.2698], ["H", 0.1667, 0.1667, 0.2698], ["H", 0.3333, 0.5, 0.2698], ["H", 0.5, 0.8333, 0.2698], ["H", 0.5, 0.3333, 0.2698], ["H", 0.6667, 0.6667, 0.2698], ["H", 0.8333, 0.0, 0.2698], ["H", 0.6667, 0.1667, 0.2698], ["H", 0.8333, 0.5, 0.2698], ["H", 0.0, 0.8333, 0.2698], ["H", 0.0, 0.3333, 0.2698], ["O", 0.1001, 0.4662, 0.8308], ["O", 0.0543, 0.3411, 0.9032], ["O", 0.4856, 0.4762, 0.9621], ["O", 0.7828, 0.9255, 0.8416], ["O", 0.2572, 0.914, 0.7309], ["O", 0.9396, 0.7473, 0.7813], ["O", 0.3281, 0.6509, 0.9611], ["Zr", 0.2799, 0.4551, 0.8406], ["Nb", 0.3935, 0.9467, 0.8134], ["O", 0.6627, 0.3284, 0.6678], ["Zr", 0.6323, 0.9757, 0.9366], ["O", 0.444, 0.4059, 0.8398], ["Zr", 0.0802, 0.4255, 0.6985], ["O", 0.724, 0.0264, 0.7912], ["O", 0.1357, 0.6106, 0.9006], ["O", 0.5379, 0.9923, 0.8467], ["O", 0.6649, 0.4679, 0.7173], ["O", 0.8625, 0.3345, 0.7087], ["O", 0.5132, 0.1677, 0.7239], ["O", 0.8367, 0.6695, 0.6669], ["O", 0.6073, 0.1381, 0.9092], ["Nb", 0.6288, 0.9054, 0.7564], ["O", 0.5721, 0.459, 0.7776], ["Zr", 0.6176, 0.3779, 0.8151], ["O", 0.7945, 0.0276, 0.9048], ["O", 0.0327, 0.8781, 0.8395], ["O", 0.9964, 0.0079, 0.7307], ["O", 0.8231, 0.4166, 0.8034], ["Zr", 0.6742, 0.1359, 0.697], ["O", 0.969, 0.7363, 0.7183], ["Zr", 0.885, 0.8591, 0.6982], ["O", 0.1296, 0.2193, 0.8397], ["O", 0.3232, 0.4885, 0.7941], ["O", 0.8254, 0.1451, 0.9615], ["O", 0.6522, 0.7489, 0.7838], ["O", 0.1579, 0.3532, 0.6662], ["O", 0.2664, 0.7873, 0.8347], ["Zr", 0.9793, 0.1446, 0.9276], ["O", 0.6763, 0.8209, 0.6664], ["Nb", 0.4783, 0.5613, 0.7675], ["Nb", 0.5974, 0.8513, 0.8671], ["O", 0.3485, 0.1908, 0.6661], ["O", 0.8085, 0.1448, 0.6646], ["O", 0.3013, 0.2093, 0.7321], ["O", 0.5961, 0.2768, 0.8547], ["O", 0.8528, 0.2474, 0.8542], ["O", 0.8321, 0.6508, 0.9628], ["O", 0.5099, 0.8963, 0.7113], ["O", 0.254, 0.1848, 0.7861], ["O", 0.4996, 0.5086, 0.6672], ["O", 0.4883, 0.0047, 0.6654], ["Zr", 0.0936, 0.1766, 0.756], ["O", 0.1557, 0.6574, 0.7831], ["O", 0.3877, 0.1974, 0.9051], ["O", 0.2292, 0.9409, 0.7859], ["Zr", 0.8782, 0.128, 0.8215], ["O", 0.1986, 0.6533, 0.7119], ["Nb", 0.4792, 0.1177, 0.8807], ["Zr", 0.1923, 0.0002, 0.9276], ["O", 0.4618, 0.9127, 0.7768], ["O", 0.4954, 0.9996, 0.9639], ["O", 0.4549, 0.7072, 0.7461], ["O", 0.4393, 0.4928, 0.7243], ["O", 0.0215, 0.5106, 0.9622], ["O", 0.6163, 0.4685, 0.9035], ["O", 0.4732, 0.6836, 0.8456], ["Zr", 0.4691, 0.334, 0.6989], ["O", 0.0241, 0.7988, 0.9067], ["O", 0.989, 0.276, 0.7845], ["O", 0.7094, 0.5979, 0.8366], ["O", 0.1337, 0.3498, 0.7333], ["O", 0.3593, 0.498, 0.8893], ["Zr", 0.5182, 0.3334, 0.9401], ["O", 0.6732, 0.7371, 0.8866], ["O", 0.9946, 0.993, 0.6651], ["O", 0.1475, 0.8252, 0.9609], ["Nb", 0.3148, 0.8377, 0.6955], ["O", 0.9967, 0.5137, 0.6651], ["Zr", 0.5144, 0.6857, 0.6981], ["O", 0.017, 0.0135, 0.9607], ["Nb", 0.0774, 0.7458, 0.7564], ["O", 0.3581, 0.6895, 0.6666], ["O", 0.9587, 0.5315, 0.7488], ["Nb", 0.0039, 0.4616, 0.7901], ["O", 0.325, 0.0697, 0.8394], ["Nb", 0.5643, 0.548, 0.8735], ["Zr", 0.9639, 0.6283, 0.9355], ["O", 0.2949, 0.9357, 0.8934], ["O", 0.9803, 0.02, 0.7976], ["Nb", 0.3686, 0.1065, 0.7556], ["O", 0.9585, 0.5792, 0.8562], ["O", 0.7002, 0.7972, 0.7238], ["O", 0.6687, 0.3295, 0.9642], ["O", 0.3336, 0.1584, 0.9624], ["Nb", 0.9491, 0.4204, 0.8779], ["Zr", 0.1186, 0.7747, 0.868], ["Zr", 0.827, 0.789, 0.8138], ["O", 0.4973, 0.8376, 0.9022], ["Nb", 0.1631, 0.076, 0.8228], ["O", 0.8469, 0.4376, 0.9091], ["Zr", 0.2319, 0.5157, 0.9267], ["Zr", 0.8474, 0.5209, 0.7009], ["O", 0.1585, 0.3361, 0.9588], ["O", 0.1892, 0.8383, 0.665], ["O", 0.1036, 0.0906, 0.9046], ["O", 0.6583, 0.8382, 0.9627], ["O", 0.4983, 0.1729, 0.7907], ["O", 0.7491, 0.0679, 0.7328]]}, "definitions": "The barrier for holes is the channel's valence edge less the insulator's, and that for electrons is the insulator's conduction edge less the channel's. By our own rule, the glass's valence edge passes over one filled level for every 20 anions, which in oxides usually puts it 0.2 to 0.7 eV under the highest, and with nitrogen can put it further. Its conduction edge passes over up to as many empty levels that are spread over fewer than ten atoms.", "run_times": ["r²SCAN and HSE06 on the channel's crystal (8 atoms): 8 s on 16 vCPUs (Intel Xeon).", "melt, quench and vibrations of the glass with PET-MAD, 6 runs (96 atoms): 1,374 to 2,342 s each on 4 vCPUs (AMD EPYC).", "r²SCAN relaxation of the glass in the DFT code, 6 runs (96 atoms): 196 to 757 s each on 16 vCPUs (Intel Xeon).", "levels of the glass in the DFT code, once with HSE06 and twice with dielectric-dependent PBE0, 6 runs (96 atoms): 239 to 352 s each on 16 vCPUs (AMD EPYC, Intel Xeon).", "melt and quench of the insulator on the channel with PET-MAD, 10 runs (276 atoms): 1,049 to 2,522 s each on 16 vCPUs (AMD EPYC, Intel Xeon).", "r²SCAN relaxation of the stack in the DFT code, 10 runs (372 atoms): 208 to 604 s each on 16 vCPUs (Intel Xeon)."]}